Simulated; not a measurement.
{"subject": "Segregation of S in place of Al to the Σ3 (112)[1-10] symmetric tilt boundary of IrAl (CsCl type)", "series": ["Guests in place of Al at the Σ3 (112)[1-10] symmetric tilt boundary of IrAl (CsCl type), in which the guest changes", "S in place of Al at the grain boundaries of IrAl (CsCl type), in which the boundary changes"], "method": "Plane-wave PAW r²SCAN, at a cutoff of 570 eV, with no spin–orbit coupling, zero-point energy or entropy. The periodic cell has 160 sites and one guest for every 0.88 nm² of the boundary, 9.9 Å from its images. Its size is fixed, and its second boundary, whose atoms are held, is 12.4 Å away. The learned potential PET-MAD proposed forms at the boundary from 30 starts. r²SCAN relaxed 4 of those forms, mostly the likeliest to be lowest. The perfect crystal, in a cell of 128 sites, was searched likewise. Throughout, the perfect crystal included, the guest replaces one Al atom. It may prefer another sort of site, which isn't compared here. A guest beside a vacancy wasn't tried, and a large one may lie lower there. Relaxations ran to 0.015 eV/Å, looser than the program's default, on 4 k-points with a Gaussian smearing of 0.25 eV. Each energy is a single point on 27 k-points, at a smearing of 0.15 eV, with a search for lower electronic states, extrapolated to no smearing. In those the program solves a few k-points and interpolates to the rest, which isn't its default, and the search's trials take a coarser mesh. The other cells' meshes are about as dense. The other methods are such single points on r²SCAN's lowest structures, scaled to their own volume of IrAl: PBEsol (330 eV, lengths × 0.9984) and RPBE (330 eV, lengths × 1.0128). Neighbours are an element's atoms up to 1.25 times as far as its nearest. A segregation energy is a form's energy less that of the guest's lowest form in the perfect crystal, so a negative one means that the boundary binds it. The perfect crystal's lowest form was also relaxed in r²SCAN in a cell of 432 sites. That changes its lowest energy by -0.26 eV in r²SCAN, and the segregation energies count from there. PBEsol and RPBE take r²SCAN's change. Whether the guest would dissolve or precipitate isn't tested.", "known_errors": "In our tests on 6 cases in conducting compounds, twice the area moved the lowest segregation energy by 0.03 eV on average (3% of the mean size, and at most 0.05 eV), and the change in the work of separation by 0.02 eV on average (2% of the mean size, and at most 0.03 eV). Harder searches on other potentials found a form over 0.05 eV lower, in the bulk or at the boundary, in 1 of 20 random cases, and on the faces in 1 of 20. The wider cells were of NiAl, RuAl and TiN, the searches were in those, ZrN and TaN, and neither had a silicide or an antisite. Perfect IrAl is barely stable against vacancies, and in r²SCAN slightly unstable. ", "lab_check": "Too few measurements could be compared to pass or fail our segregation energies in conducting compounds. Against the only one, a loosely measured free energy in NiAl, r²SCAN bound the guest too strongly, by 438% of the measured size.", "clean_boundary": {"method": "r²SCAN", "crystal": "CsCl type", "sigma": 3, "disorientation_deg": 60.0, "energy_J_m2": 0.603, "excess_volume_A": 0.17, "work_of_separation_J_m2": 4.16, "roomiest_hole_radius_A": 1.9, "roomiest_hole_radius_in_the_bulk_A": 1.67, "repeat_in_coincidence_cells": 1, "found_by": "A search of 1,282 trials on interatomic potentials, ranked by the learned PET-MAD, varied the grains' slide, the boundary's number of atoms and its repeat, at the crystal's composition. r²SCAN relaxed the lowest candidates, and this is the lowest of those that ended soundly, or the simplest that ties with it."}, "in_the_perfect_crystal": [{"form": "in place of Al", "r²SCAN": {"site_without_the_guest": {"neighbours": "8 Ir at a mean 2.59 Å and 6 Al at a mean 2.99 Å", "Voronoi_volume_A3": 13.4}, "guest_off_that_site_A": 0.44, "guest_to_neighbours_A": {"Ir": [2.38, 2.38, 2.38, 2.39, 2.91, 2.92, 2.92, 2.92], "Al": [2.63, 3.05, 3.05, 3.05, 3.05]}, "guest_Voronoi_volume_A3": 13.6, "largest_move_of_the_host_A": 0.08, "guest_Bader_charge_e": -0.39}}], "at_the_boundary": [{"form": "in place of Al, 1.1 Å from the plane", "such_places_per_nm2": 9.11, "r²SCAN": {"site_without_the_guest": {"neighbours": "7 Ir at a mean 2.60 Å and 6 Al at a mean 2.94 Å", "Voronoi_volume_A3": 13.9}, "guest_off_that_site_A": 0.77, "guest_to_neighbours_A": {"Ir": [2.32, 2.34, 2.36, 2.85], "Al": [2.46, 2.49, 2.79]}, "guest_Voronoi_volume_A3": 14.4, "largest_move_of_the_host_A": 0.41, "guest_Bader_charge_e": -0.77, "segregation_energy_eV": -1.53}}, {"form": "in place of Al, on the plane (the roomiest site)", "such_places_per_nm2": 4.56, "r²SCAN": {"site_without_the_guest": {"neighbours": "8 Ir at a mean 2.65 Å and 6 Al at a mean 3.04 Å", "Voronoi_volume_A3": 14.3}, "guest_off_that_site_A": 0.91, "guest_to_neighbours_A": {"Ir": [2.34, 2.35, 2.54, 2.77, 2.78], "Al": [2.38, 2.38]}, "guest_Voronoi_volume_A3": 14.7, "largest_move_of_the_host_A": 0.24, "guest_Bader_charge_e": -0.99, "segregation_energy_eV": -0.84}}, {"form": "in place of Al, 1.8 Å from the plane (the tightest site)", "such_places_per_nm2": 9.11, "r²SCAN": {"site_without_the_guest": {"neighbours": "8 Ir at a mean 2.60 Å and 6 Al at a mean 3.00 Å", "Voronoi_volume_A3": 13.5}, "guest_off_that_site_A": 0.72, "guest_to_neighbours_A": {"Ir": [2.28, 2.32, 2.33, 2.62], "Al": [2.48, 2.84, 2.86]}, "guest_Voronoi_volume_A3": 14.0, "largest_move_of_the_host_A": 0.27, "guest_Bader_charge_e": -0.6, "segregation_energy_eV": -0.66}}], "lowest_form": {"segregation_energy_eV": {"r²SCAN": -1.53, "PBEsol": -1.12, "RPBE": -1.14}, "agreement": "The methods agree on the sign. In r²SCAN, PBEsol and RPBE the boundary binds the guest. They span 0.41 eV, or 27% of the largest."}, "cohesion": {"method": "The cell is parted at a cut whose work is within 3% of the least that was found for the clean boundary, by 13 Å of vacuum, with a dipole correction, and relaxed. The change in the work of separation is the guest's energy on the faces less that in its lowest form at the boundary (Rice and Wang's measure), so a positive one strengthens it and a negative one embrittles it. This is ideal brittle parting, with no plasticity, and it matters only as far as the guest gathers there. r²SCAN relaxed 4 of the potential's forms on the faces.", "lab_check": "Too few measurements could be compared to pass or fail our changes to cohesion in conducting compounds. r²SCAN had the right sign for 0 of 2 guests that mechanical tests find to strengthen NiAl's boundaries, or for 2 of 2 with the guest left where the cut finds it. No other compound was checked.", "with_the_guest_in_its_lowest_form_on_or_just_under_either_face": {"form": "0.9 Å beyond the outermost plane of a face that ends in Al and Ir, with one Al site left empty 3.1 Å away", "r²SCAN": {"site_without_the_guest": {"neighbours": "5 Ir at a mean 2.58 Å and 3 Al at a mean 2.93 Å"}, "guest_off_that_site_A": 3.13, "guest_to_neighbours_A": {"Ir": [2.31, 2.4, 2.46], "Al": [2.55]}, "largest_move_of_the_host_A": 0.17, "guest_Bader_charge_e": -0.54, "change_in_work_function_eV": 0.18, "segregation_energy_eV": -4.21}, "change_in_work_of_separation_eV_per_guest": {"r²SCAN": -2.68, "PBEsol": -2.43, "RPBE": -2.51}, "at_this_coverage": {"r²SCAN": {"J_m2": -0.49, "percent_of_the_clean_work": -11.8}}, "agreement": "The methods agree on the sign. In r²SCAN, PBEsol and RPBE it lowers the work of separation of the boundary. They span 0.25 eV, or 9% of the largest."}, "with_the_guest_left_where_that_cut_finds_it": {"form": "in place of Al, 0.3 Å beyond the outermost plane of a face that ends in Al and Ir", "r²SCAN": {"site_without_the_guest": {"neighbours": "7 Ir at a mean 2.62 Å and 5 Al at a mean 3.00 Å"}, "guest_off_that_site_A": 1.39, "guest_to_neighbours_A": {"Ir": [2.32, 2.32, 2.51], "Al": [2.65, 2.66]}, "largest_move_of_the_host_A": 0.26, "guest_Bader_charge_e": -0.61, "change_in_work_function_eV": 0.0, "segregation_energy_eV": -4.08}, "change_in_work_of_separation_eV_per_guest": {"r²SCAN": -2.55, "PBEsol": -2.27, "RPBE": -2.23}, "at_this_coverage": {"r²SCAN": {"J_m2": -0.47, "percent_of_the_clean_work": -11.2}}, "agreement": "The methods agree on the sign. In r²SCAN, PBEsol and RPBE it lowers the work of this parting, which isn't the easiest. They span 0.32 eV, or 13% of the largest."}}, "structure": {"about": "The lowest form at the boundary, relaxed in r²SCAN, in Å, from the guest outwards. The boundary is normal to z.", "cell": [[8.467, 5.185, 0.0], [-8.467, 5.185, 0.0], [0.0, 0.0, 24.784]], "atoms": "S 0.00 0.00 0.00; Ir 1.74 -0.62 1.39; Ir -0.76 -2.19 -0.36; Ir 1.33 1.24 -1.50; Al -0.65 0.29 2.35; Al 1.48 -1.41 -1.42; Al 1.52 2.04 1.15; Ir -0.71 -0.50 -2.71; Ir -0.66 3.01 -0.28; Ir -2.96 -0.60 1.14; Ir -2.82 1.24 -1.42; Ir -0.61 -2.27 2.48; Al -2.83 -1.32 -1.39; Al -0.73 2.10 -2.64; Al 3.55 0.35 -0.20; Al -2.76 2.00 1.08; Al 1.45 -3.16 1.11; Ir -0.62 2.89 2.44; Ir 1.48 1.20 3.67; Al -0.69 -3.10 -2.66; Al 1.43 0.37 -3.88; Ir 3.55 -2.22 -0.24; Al 1.49 -1.42 3.70; Al 1.44 3.83 -1.39; Al -2.74 -3.15 1.11; Ir 1.44 -3.96 -1.43; Al 3.68 0.35 2.50; Ir 3.54 -0.51 -2.67; Ir 3.54 2.93 -0.25; Ir -2.73 1.17 3.63; Ir 1.45 -2.23 -3.88; Al -2.74 -1.39 3.60; Al -2.80 0.37 -3.85; Al 3.53 2.08 -2.62; Al -4.92 0.36 -0.22; Ir -0.63 -0.53 4.89; Ir 3.65 -2.27 2.52; Ir 1.44 2.97 -3.90; Ir 3.59 2.93 2.50; Ir -2.81 -2.23 -3.87; Ir -0.68 1.24 -5.10; Al -0.68 -1.35 -5.08; Al -0.63 2.06 4.85; Al 1.47 3.79 3.61; Ir -0.68 4.69 -2.69; Al -4.89 0.34 2.45; Ir 1.49 -4.00 3.66; Ir -4.93 -0.51 -2.68; Ir -2.80 2.97 -3.89; Al -0.63 -3.12 4.86; Ir 5.71 -0.56 1.12; Al -4.89 2.08 -2.62; Ir 5.65 1.20 -1.42; Al 5.67 -1.37 -1.38; Ir 3.61 -0.53 4.92; Al 1.48 0.35 6.09; Ir 3.55 1.23 -5.09; Al 3.55 -1.36 -5.09; Al 3.59 2.06 4.87; Al -0.67 3.83 -5.09; Ir -0.68 -3.95 -5.10; Ir 1.44 -0.49 -6.31; Al -2.75 0.34 6.07; Ir 1.48 -2.26 6.11; Ir -0.64 4.66 4.89; Al 1.44 2.10 -6.32; Al 5.66 0.37 -3.86; Ir 5.72 1.20 3.66; Ir -2.79 -0.49 -6.31; Ir -4.87 -0.53 4.90; Al 5.74 -1.41 3.61; Ir 1.48 2.94 6.10; Ir -2.75 -2.25 6.09; Ir -7.01 -0.54 1.12; Al -4.85 2.05 4.87; Ir -4.91 1.23 -5.09; Al 1.44 -3.09 -6.32; Al -4.91 -1.36 -5.09; Al -2.79 2.10 -6.32; Ir -2.75 2.93 6.10; Ir -0.64 1.21 7.31; Al -0.64 -1.38 7.31; Al -2.79 -3.08 -6.32; Al -0.67 0.38 -7.54; Al 7.79 0.35 -0.23; Ir -0.67 -2.22 -7.51; Al -7.03 0.37 -3.87; Ir -0.67 2.97 -7.51; Al 7.83 0.31 2.44; Ir 3.59 1.22 7.32; Al -0.64 3.81 7.31; Al 3.60 -1.38 7.32; Al 3.56 0.38 -7.54; Ir -0.64 -3.97 7.31; Al 5.72 0.35 6.09; Ir 5.68 -0.49 -6.31; Ir 3.56 -2.22 -7.51; Ir 1.47 -0.51 8.53; Ir 3.56 2.97 -7.51; Ir -4.87 1.21 7.32; Al -4.87 -1.38 7.31; Al 1.47 2.08 8.54; Ir 1.45 1.25 -8.76; Ir -2.76 -0.51 8.53; Al -4.90 0.38 -7.54; Al 1.45 -1.35 -8.79; Al -2.76 2.08 8.54; Al 1.47 -3.11 8.55; Al -6.98 0.34 6.08; Ir -2.78 1.25 -8.76; Al -2.78 -1.35 -8.79; Ir -7.02 -0.48 -6.32; Al -2.76 -3.10 8.54; Al 1.45 3.83 -8.79; Ir 1.45 -3.94 -8.76; Al -0.65 0.37 9.76; Ir -0.66 -0.48 -9.91; Ir -0.65 -2.23 9.73; Ir -0.65 2.96 9.73; Al -0.66 2.13 -9.95; Ir 5.71 -0.51 8.53; Al 3.58 0.37 9.76; Al -0.66 -3.05 -9.95; Ir 5.68 1.25 -8.76; Ir 3.57 -0.48 -9.91; Al 5.69 -1.35 -8.79; Ir 3.59 -2.23 9.73; Al 3.57 2.13 -9.95; Ir 3.58 2.96 9.73; Al 7.80 0.38 -7.54; Al -4.88 0.37 9.76; Ir -0.66 4.71 -9.91; Ir -7.00 -0.51 8.53; Ir -4.89 -0.48 -9.91; Ir 1.46 1.24 10.98; Al 1.46 -1.36 11.01; Al -4.89 2.13 -9.95; Al 1.46 0.42 -11.28; Ir -2.77 1.24 10.98; Al -2.77 -1.36 11.01; Ir 1.46 -2.18 -11.28; Al -2.78 0.42 -11.28; Al 1.46 3.82 11.01; Ir 1.46 -3.95 10.98; Ir 1.46 3.01 -11.28; Ir -2.78 -2.18 -11.28; Ir -2.78 3.01 -11.28; Ir -0.66 -0.48 12.14; Al -0.66 2.13 12.17; Ir 5.70 1.24 10.98; Al 5.70 -1.36 11.01; Al 7.82 0.37 9.76; Al -0.66 -3.05 12.17; Al 5.69 0.42 -11.28; Ir 3.57 -0.48 12.14; Al 3.57 2.13 12.17; Ir -0.66 4.71 12.14; Ir -4.89 -0.48 12.14; Al -4.89 2.13 12.17; Al -7.01 0.42 -11.28"}, "run_times": ["relaxations with the learned potential PET-MAD, which propose the guest's sites, 3 runs (128 to 160 atoms): 57 to 149 s each on 16 vCPUs (AMD EPYC, Intel Xeon).", "r²SCAN relaxation, 9 runs (128 to 160 atoms): 80 to 708 s each on 8 vCPUs (AMD EPYC, Intel Xeon).", "r²SCAN single point, with a search for lower electronic states, in the DFT code, 5 runs (128 to 160 atoms): 34 to 79 s each on one H200.", "r²SCAN single point, with a search for lower electronic states, in the DFT code, 2 runs (128 atoms): 322 to 476 s each on 16 vCPUs (AMD EPYC).", "PBEsol stresses of the perfect crystal, for its lattice, in the DFT code (2 atoms): 8 s on 16 vCPUs (AMD EPYC).", "PBEsol single point, with a search for lower electronic states, in the DFT code, 2 runs (128 to 160 atoms): 114 to 460 s each on 16 vCPUs (AMD EPYC).", "PBEsol single point, with a search for lower electronic states, in the DFT code, 4 runs (128 to 160 atoms): 16 to 36 s each on one H200.", "RPBE stresses of the perfect crystal, for its lattice, in the DFT code (2 atoms): 8 s on 16 vCPUs (AMD EPYC).", "RPBE single point, with a search for lower electronic states, in the DFT code, 2 runs (128 to 160 atoms): 112 to 359 s each on 16 vCPUs (AMD EPYC).", "RPBE single point, with a search for lower electronic states, in the DFT code, 4 runs (128 to 160 atoms): 19 to 29 s each on one H200.", "r²SCAN single point, with a search for lower electronic states, in the DFT code, 6 runs (128 to 432 atoms): 49 to 113 s each on one H100.", "r²SCAN relaxation (160 atoms): 16 s on one H200.", "r²SCAN relaxation, 3 runs (160 atoms): 394 to 479 s each on 16 vCPUs (AMD EPYC, Intel Xeon).", "r²SCAN relaxation, 5 runs (160 to 432 atoms): 14 to 50 s each on one H100.", "PBEsol single point, with a search for lower electronic states, in the DFT code (160 atoms): 23 s on one H100.", "RPBE single point, with a search for lower electronic states, in the DFT code (160 atoms): 24 s on one H100."]}